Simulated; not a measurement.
{"formula": "CeGdGa2I2", "space_group": "P3m1", "property": "Bader charges", "method": {"name": "r²SCAN+rVV10, with Bader's analysis of the density", "program": "our DFT code", "known_error": "In our tests on over 100 crystals, our DFT code's and VASP's mean charges of an element differed by 0.01 e in the median, and by about 0.3 e at most, in perchlorates, where our DFT code's match a calculation with all the electrons."}, "notes": ["Sites are numbered by element in the order of the structure's list, and are given only where an element's atoms differ by 0.05 e or more.", "A Bader charge is not an oxidation state: in a salt it's usually smaller, and in an alloy it also counts how the atoms share the space.", "Our own script averages the atoms' charges, and gives any maximum of the density on a bond between two like atoms of a non-metal or metalloid to those atoms.", "The values leave out spin–orbit coupling.", "The remaining notes are on the crystal's structure and ground state.", "r²SCAN leaves the 4f electron of trivalent Ce at the Fermi level, which can make an insulator a metal. A partly filled 4f shell has several states in r²SCAN, and a calculation can end in one that is up to 0.1 eV per atom above the lowest.", "Without a U, r²SCAN+rVV10 can turn an insulating oxide or halide with moments into a metal.", "r²SCAN+rVV10 can give a metal moments that are too large, or that the real one lacks, and can choose the wrong order."], "caution": "Some of these results are doubtful; see the notes after them.", "values": {"mean_charges_e": null}, "structure": {"cell": {"a": 4.239, "c": 11.654}, "sites": [["Ce", "1a", 0, 0, 0], ["Gd", "1a", 0, 0, 0.3547], ["Ga", "1b", "1/3", "2/3", 0.1543], ["Ga", "1c", "2/3", "1/3", 0.2083], ["I", "1b", "1/3", "2/3", 0.5261], ["I", "1c", "2/3", "1/3", 0.8181]], "relaxed_in": "r²SCAN+rVV10", "starting_structure": "a calculated one from the Open Quantum Materials Database"}, "ground_state": {"method": "r²SCAN+rVV10", "program": "our DFT code", "energy_above_hull_meV_per_atom": 1, "magnetic_order": "antiferromagnetic"}, "notes_on_the_results": {"notes": ["A run for this analysis departs from the ground state's: a moment differs by 2.01 μB. So one of the two isn't converged, or they are in different states. For that reason its figures, which follow, don't count as the crystal's values.", "Bader charges, in e, as each element's mean: Ce +1.50, Gd +1.60, Ga −0.88 and I −0.67.", "Where an element's atoms differ, their charges by site are: Ga1 −0.82 and Ga2 −0.94.", "The atoms' regions have mean volumes, in Å³, of: Ce 22.8, Gd 19.2, Ga 23.6 and I 46.0.", "The remaining notes are on the crystal's structure and ground state.", "Spin–orbit coupling takes the ground state's density of states at the Fermi level from 0.07 to 0.00 per eV per atom."]}, "run_times": {"this_property": ["Our DFT code, r²SCAN+rVV10 single point with Bader charges (12 atoms, 120 k-points, spin-polarised): 8.8 min on 16 vCPUs (Intel Xeon)."]}}